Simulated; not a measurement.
{"formula": "BeTe", "space_group": "F-43m", "property": "relaxed structure and ground state", "method": {"name": "revPBE", "program": "dft", "in_general": "The crystal is relaxed with density functional theory in a plane-wave PAW code, using revPBE, a GGA functional, with spin. DFT starts from a learned potential's guess (PET-MAD or PET-OMat) where that lies near the starting structure, and from the starting structure too where the guess goes far. A few collinear magnetic orders are tried wherever a moment survives, and the relaxation keeps the starting symmetry unless such an order lowers it. All this is at 0 K, for perfectly ordered crystals, without zero-point energy, spin–orbit coupling, a Hubbard U or long-range dispersion forces.", "caveats": ["Spin–orbit coupling, which is left out, may narrow this gap. In our tests on 257 tellurides, pooled over methods from PBE and r²SCAN to hybrids and G₀W₀, it took 0.2 eV off the gap in the median, and up to 0.6."]}, "values": {"volume_Å3_per_atom": 23.23, "density_g_per_cm3": 4.88, "formation_energy_eV_per_atom": -0.369, "band_gap_eV": 2.15, "least_direct_gap_eV": 3.61, "magnetic_order": "none"}, "structure": {"cell": {"a": 5.707}, "sites": [["Be", "4a", 0, 0, 0], ["Te", "4c", 0.25, 0.25, 0.25]], "relaxed_in": "revPBE", "starting_structure": "a calculated one from the Materials Project", "before_relaxation": {"space_group": "F-43m", "cell": {"a": 5.663}, "sites": [["Be", "4a", 0, 0, 0], ["Te", "4c", 0.25, 0.25, 0.25]]}}, "notes_on_the_results": {"notes": ["Relaxed BeTe: space group F-43m, 2 atoms in the primitive cell, 23.23 Å³ per atom, 4.88 g/cm³", "Neighbours: Be has 4 Te at 2.47 Å [BeTe₄ tetrahedron]. Te has 4 Be at 2.47 Å.", "Formation energy: −0.369 eV per atom, from hcp Be (space group P6_3/mmc) and trigonal Te (space group P3_121).", "Magnetism: no moments survive from a start with parallel spins.", "Band gap (revPBE): 2.15 eV, indirect, from Γ to X. The least direct gap is 3.61 eV, at Γ. Spin–orbit coupling, which is left out, may narrow this gap. In our tests on 257 tellurides, pooled over methods from PBE and r²SCAN to hybrids and G₀W₀, it took 0.2 eV off the gap in the median, and up to 0.6."]}, "run_times": {"this_calculation": ["revPBE single point, 2 runs (2 atoms): 2 s (9×9×9 k-mesh) and 3 s (6×6×6 k-mesh, spin-polarised) on 4 vCPUs (Intel Xeon).", "revPBE relaxation (2 atoms, 6×6×6 k-mesh, 4 steps): 7 s on 4 vCPUs (Intel Xeon).", "revPBE single point with band energies, 2 runs (2 atoms, 6×6×6 k-mesh): 1 s (bands at 5 k-points) and 2 s (bands at 52 k-points) on 4 vCPUs (Intel Xeon).", "Together these used 60 vCPU-seconds."]}}